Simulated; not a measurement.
{"formula": "BaBiO(BO3)", "space_group": "Pnma", "property": "thermal expansion", "method": {"name": "the quasi-harmonic approximation to first order (Grüneisen's relation), by finite displacements in r²SCAN", "program": "The DFT code for the forces and stresses, with our own scripts for the phonons and their sums", "known_error": "In our test of r²SCAN on 31 insulators without moments, mostly simple and all bonded in three dimensions, the mean coefficient near 300 K was typically 9% from the measured one, and nine in ten were within 20%, while the seven whose axes were compared, all uniaxial, were typically 1 × 10⁻⁶/K off along an axis and 4 at worst, which a crystal that expands more may exceed."}, "notes": ["The phonons are frozen waves at 2 special wavevectors, in supercells of up to 56 atoms, with the crystal pulled and pushed by up to 0.8%.", "The modes and the stiffness are kept as at 0 K, so above 300 K a real crystal's coefficient usually rises further than these do.", "The full quasi-harmonic approximation, which lets the crystal soften as it swells, tends to overshoot in insulators. Here the full approximation takes each frequency as a straight line in the strain. In our test on seven cubic crystals, a fifth to a third of its rise over the first-order value came from that simplification.", "The listed modes are at the volume of 0 K, and their Grüneisen parameters are for pressure from all sides. A single mode's is less sure than a group's, above all at a low frequency.", "Left out are defects, melting and other changes of phase, and any anharmonicity beyond the modes' shift with strain.", "A mean coefficient is over the directions, and at one temperature unless a range is named. The bulk moduli are Reuss's bound. Those at 0 and 300 K are the static lattice's at those temperatures' volumes, so they have only the softening that comes from swelling. The modes are grouped by frequency, and their Grüneisen parameters are weighted by heat capacity. Those, the thermal pressures and any compliances are at the volume of 0 K with zero-point motion, and the mean coefficient is the thermal pressure over three times the modulus there.", "Wavevectors q are in the reciprocal axes of the conventional cell.", "The vibrations are calculated without spin–orbit coupling, which can shift them with such heavy atoms.", "The remaining notes are on the crystal's structure and ground state.", "With spin–orbit coupling a gap in r²SCAN is usually too narrow, so it needn't be nearer the real one than the gap without."], "caution": "Some of these results are doubtful; see the notes after them.", "structure": {"cell": {"a": 8.648, "b": 5.15, "c": 9.715}, "sites": [["Ba", "4c", 0.0069, 0.25, 0.184], ["Bi", "4c", 0.1936, 0.25, 0.562], ["B", "4c", 0.2987, 0.25, 0.9429], ["O", "4c", 0.311, 0.25, 0.0853], ["O", "4c", 0.4241, 0.25, 0.5839], ["O", "8d", 0.2066, 0.5141, 0.3771]], "relaxed_in": "r²SCAN", "starting_structure": "a calculated one from the Materials Project"}, "values": {"mean_linear_expansion_at_300_K_1e-6_per_K": 16.2, "expansion_by_axis_at_300_K_1e-6_per_K": {"a": 29, "b": 11.6, "c": 7.9}, "thermal_pressure_by_axis_at_300_K_MPa_per_K": {"a": 2.5, "b": 3.0, "c": 2.0}, "compliances_at_0_K_per_TPa": {"S11": 19.3, "S22": 5.68, "S33": 16.7, "S12": -0.81, "S13": -8.16, "S23": -1.63}, "mean_linear_expansion_by_temperature_1e-6_per_K": {"100 K": 12.2, "200 K": 15.3, "300 K": 16.2, "400 K": 16.6, "500 K": 16.9, "700 K": null, "1000 K": null, "1300 K": null}, "mean_linear_expansion_from_300_to_1000_K_1e-6_per_K": null, "fully_quasi_harmonic_expansion_at_300_K_1e-6_per_K": 18.4, "mean_gruneisen_parameter_at_300_K": 1.22, "mean_frequency_by_third_of_the_modes_cm-1": {"lowest": 91, "middle": 254, "highest": 858}, "gruneisen_parameter_by_third_of_the_modes": {"lowest": 1.9, "middle": 0.9, "highest": 0.1}, "part_of_mean_expansion_by_third_of_the_modes_1e-6_per_K": {"lowest": 11.1, "middle": 4.9, "highest": 0.2}, "thermal_pressure_at_300_K_MPa_per_K": 2.4, "zero_point_swelling_percent_of_volume": 0.68, "volume_at_300_K_Å3_per_atom": 15.73, "density_at_300_K_g_per_cm3": 6.35, "static_bulk_modulus_GPa": 51, "bulk_modulus_at_0_K_GPa": 49, "bulk_modulus_at_300_K_GPa": 46, "heat_capacity_at_constant_pressure_at_300_K_J_per_K_mol_atoms": 18.6, "specific_heat_at_300_K_J_per_g_K": 0.309, "calculated_wavevectors": [{"at": "q = (0, 0, 1/2)", "percent_of_zone": 50.0, "modes_as_cm-1_and_gruneisen_parameter": [[32, 1.8], [32, 1.8], [35, 1.9], [35, 1.9], [47, 2.0], [47, 2.0], [55, 1.3], [55, 1.3], [56, 1.5], [56, 1.5], [73, 1.7], [73, 1.7], [77, 2.2], [77, 2.2], [85, 2.2], [85, 2.2], [101, 2.7], [101, 2.7], [107, 2.1], [107, 2.1], [123, 3.1], [123, 3.1], [133, 1.3], [133, 1.3], [133, 1.4], [133, 1.4], [137, 1.5], [137, 1.5], [161, 2.2], [161, 2.2], [174, 1.44], [174, 1.44], [183, 2.13], [183, 2.13], [186, 1.67], [186, 1.67], [200, 1.53], [200, 1.53], [212, 1.12], [212, 1.12], [248, 0.52], [248, 0.52], [251, 0.9], [251, 0.9], [278, 0.89], [278, 0.89], [280, 0.8], [280, 0.8], [295, 0.72], [295, 0.72], [329, -0.58], [329, -0.58], [329, -0.6], [329, -0.6], [342, 0.54], [342, 0.54], [589, 0.18], [589, 0.18], [589, 0.18], [589, 0.18], [596, 0.03], [596, 0.03], [598, 0.14], [598, 0.14], [624, 0.02], [624, 0.02], [631, 0.09], [631, 0.09], [716, -0.12], [716, -0.12], [724, -0.08], [724, -0.08], [920, 0.28], [920, 0.28], [922, 0.29], [922, 0.29], [1228, 0.18], [1228, 0.18], [1260, 0.2], [1260, 0.2], [1293, 0.39], [1293, 0.39], [1295, 0.4], [1295, 0.4]]}, {"at": "q = (0, 1/2, 1/2)", "percent_of_zone": 50.0, "modes_as_cm-1_and_gruneisen_parameter": [[53, 0.8], [53, 0.8], [57, 1.0], [57, 1.0], [74, 1.1], [74, 1.1], [75, 1.6], [75, 1.6], [84, 1.9], [84, 1.9], [85, 1.2], [85, 1.2], [91, 1.7], [91, 1.7], [100, 2.2], [100, 2.2], [102, 1.9], [102, 1.9], [117, 2.4], [117, 2.4], [120, 2.1], [120, 2.1], [121, 1.4], [121, 1.4], [140, 3.4], [140, 3.4], [143, 3.1], [143, 3.1], [189, 1.74], [189, 1.74], [190, 1.63], [190, 1.63], [200, 1.13], [200, 1.13], [204, 1.01], [204, 1.01], [224, 0.92], [224, 0.92], [227, 0.78], [227, 0.78], [236, 0.64], [236, 0.64], [236, 0.46], [236, 0.46], [274, 0.75], [274, 0.75], [278, 0.84], [278, 0.84], [318, 0.74], [318, 0.74], [332, 0.73], [332, 0.73], [364, 0.02], [364, 0.02], [369, 0.07], [369, 0.07], [593, 0.12], [593, 0.12], [594, 0.13], [594, 0.13], [604, -0.02], [604, -0.02], [606, -0.01], [606, -0.01], [641, 0.2], [641, 0.2], [641, 0.2], [641, 0.2], [717, -0.11], [717, -0.11], [719, -0.1], [719, -0.1], [908, 0.27], [908, 0.27], [909, 0.28], [909, 0.28], [1216, 0.16], [1216, 0.16], [1221, 0.17], [1221, 0.17], [1333, 0.36], [1333, 0.36], [1352, 0.37], [1352, 0.37]]}]}, "measured": ["Measured on BaBiBO4 (phase not stated): linear thermal expansion coefficient 11 10⁻⁶/K (polycrystal, crystallized glass sample)."], "ground_state": {"method": "r²SCAN", "program": "dft", "energy_above_hull_meV_per_atom": 0, "magnetic_order": "none"}, "notes_on_the_results": {"notes": ["As a check, a set that samples the zone more coarsely (one special wavevector, in a supercell of 56 atoms) gives a mean coefficient of 16.7 × 10⁻⁶/K and a mean Grüneisen parameter of 1.25, both at 300 K. Along an axis the two sets' coefficients differ by up to 4.5 × 10⁻⁶/K. Both sets were chosen by the learned potentials PET-OMAD and PET-MAD, which give 19.2 and 15.6 × 10⁻⁶/K for the mean coefficient at 300 K, on structures that the potentials relaxed and DFT didn't.", "By 700 K its length along an axis has changed by over 1.7%, beyond which this first-order theory isn't trusted. At face value, and if the crystal stays solid, its mean coefficients in 10⁻⁶/K are 17.2 at 700 K, 17.4 at 1000 K, 17.5 at 1300 K and an average of 17.0 from 300 to 1000 K, none of which is counted as a result.", "In the coarser set of wavevectors, the Grüneisen parameters of the groups of modes differ by up to 0.06, and their mean frequencies by up to 6%.", "Modes with a negative Grüneisen parameter cancel 2% of what the rest adds to the mean coefficient. In the coarser set that share is 3%.", "In DFT the crystal has no imaginary mode at the wavevectors that were calculated for these numbers, near the volume that zero-point motion gives it. It is stable throughout the zone in the learned potentials PET-OMAD, PET-MAD and PET-OMat, on structures that the potentials relaxed and DFT didn't.", "A separate calculation of its harmonic spectrum, by frozen waves, found no imaginary mode at its own wavevectors.", "The remaining notes are on the crystal's structure and ground state.", "Without spin–orbit coupling, a wide gap in r²SCAN of an oxide of Bi is typically within about 10% of the measured edge of absorption."]}, "run_times": {"this_property": ["The learned potential PET-OMAD, relaxation, and quasi-harmonic phonons in supercells (28-atom unit cell): 14 min on 4 vCPUs (AMD EPYC).", "The learned potential PET-MAD, relaxation, and quasi-harmonic phonons in supercells (28-atom unit cell): 18 min on 4 vCPUs (AMD EPYC).", "The learned potential PET-OMat, relaxation, and quasi-harmonic phonons in supercells (28-atom unit cell): 14 min on 4 vCPUs (AMD EPYC).", "r²SCAN single point, 42 runs (28 atoms, 54 k-points): 20 to 35 s each on 4 vCPUs (AMD EPYC), summing to 18 min.", "r²SCAN single point, 228 runs (56 atoms): from 18 s (12 k-points) to 49 s (18 k-points) on 16 vCPUs (AMD EPYC), summing to 1.9 h.", "Together these used 34 vCPU-hours."]}}